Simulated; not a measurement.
{"series": "Core levels after adsorption of compounds of Co on hydroxylated monoclinic HfO₂(-111), with 2.3 terminal OH and 2.3 bridging OH per nm²", "what_changes": "the ligands", "about": "These values are gathered from the members' own records, and the series may have further members that aren't given here. A pair of members is compared in the methods that have both. The methods disagree on it if two put it in opposite orders, each by more than any stated margin, and it's otherwise too close to tell if one is within that margin. Signs are counted likewise. A percentage is null where the mean size is within the margin. Agreement between methods doesn't show that they're right.", "quantities": [{"quantity": "Co 2p3/2 binding energy from the clean face's vacuum level, in eV", "methods_and_checks": ["Plane-wave PAW DFT in VASP 6.6.1, as the difference of total energies with and without a core hole, corrected on a surface for the hole's periodic images. Each functional takes the same structure, which r²SCAN+rVV10 in our DFT code relaxed, mostly from a learned potential's proposal. Each element's binding energies are tied to one measured line, so the functionals' agreement on their size shows little, and it's their changes between members that test them. The runs have a frozen core, and on our test molecules r²SCAN's 2p shifts of Al, Si, P and S were on average 6 to 7% larger than all-electron PySCF's, by up to 0.6 eV, and some metals' were off by as large a share or more. A small shift whose initial- and final-state parts nearly cancel can be off by a larger one. A member with unlike atoms of an element gives the sort that its note names. Unless the quantity names an element, that atom can be of another element from one member to the next, as the one that binds comes first. Outside metals each face has its own zero, its vacuum level, so a change of binding energy between faces includes that of their potentials, and spectra wouldn't show it as it stands. Members can differ in their site and coverage, and their own records have the known errors."], "members": [{"member": "Co(CO)3(NO)", "note": "2p3/2 of Co in Co(CO)3(NO), bonded to N and 3 C; its sort is unchecked against measurements", "r²SCAN": 786.07, "HSE06": 786.08, "PBEsol": 785.87}, {"member": "CoCp(CO)2", "note": "2p3/2 of Co in CoCp(CO)2, bonded to 7 C, and to Hf of the surface; its sort is unchecked against measurements", "r²SCAN": 785.14, "HSE06": 785.2, "PBEsol": 785.03}], "agreement": {"margin": 0.1, "all methods": {"on_each_member's_sign": {"agree": 2, "disagree": 0}, "on_each_pair's_order": {"agree": 1, "disagree": 0}}, "HSE06 against r²SCAN": {"on_each_member's_sign": {"agree": 2, "disagree": 0}, "on_each_pair's_order": {"agree": 1, "disagree": 0}, "mean_difference": 0.035, "mean_absolute_difference_as_percent_of_the_mean_size": 0.0, "mean_absolute_difference_in_changes_between_members_as_percent_of_their_mean_size": 5.4}, "PBEsol against r²SCAN": {"on_each_member's_sign": {"agree": 2, "disagree": 0}, "on_each_pair's_order": {"agree": 1, "disagree": 0}, "mean_difference": -0.155, "mean_absolute_difference_as_percent_of_the_mean_size": 0.0, "mean_absolute_difference_in_changes_between_members_as_percent_of_their_mean_size": 9.7}}}, {"quantity": "shift of the named atom's line from the free molecule's, in eV", "methods_and_checks": ["Plane-wave PAW DFT in VASP 6.6.1, as the difference of total energies with and without a core hole, corrected on a surface for the hole's periodic images. Each functional takes the same structure, which r²SCAN+rVV10 in our DFT code relaxed, mostly from a learned potential's proposal. Each element's binding energies are tied to one measured line, so the functionals' agreement on their size shows little, and it's their changes between members that test them. The runs have a frozen core, and on our test molecules r²SCAN's 2p shifts of Al, Si, P and S were on average 6 to 7% larger than all-electron PySCF's, by up to 0.6 eV, and some metals' were off by as large a share or more. A small shift whose initial- and final-state parts nearly cancel can be off by a larger one. A member with unlike atoms of an element gives the sort that its note names. Unless the quantity names an element, that atom can be of another element from one member to the next, as the one that binds comes first. Outside metals each face has its own zero, its vacuum level, so a change of binding energy between faces includes that of their potentials, and spectra wouldn't show it as it stands. Members can differ in their site and coverage, and their own records have the known errors."], "members": [{"member": "Co(CO)3(NO)", "note": "2p3/2 of Co in Co(CO)3(NO), bonded to N and 3 C; counted from free Co(CO)3(NO)'s Co bonded to N and 3 C; its sort is unchecked against measurements", "r²SCAN": -1.69, "HSE06": -1.49, "PBEsol": -1.82}, {"member": "CoCp(CO)2", "note": "2p3/2 of Co in CoCp(CO)2, bonded to 7 C, and to Hf of the surface; counted from free CoCp(CO)2's Co bonded to 7 C; its sort is unchecked against measurements", "r²SCAN": -1.33, "HSE06": -1.28, "PBEsol": -1.4}], "agreement": {"margin": 0.1, "all methods": {"on_each_member's_sign": {"agree": 2, "disagree": 0}, "on_each_pair's_order": {"agree": 1, "disagree": 0}}, "HSE06 against r²SCAN": {"on_each_member's_sign": {"agree": 2, "disagree": 0}, "on_each_pair's_order": {"agree": 1, "disagree": 0}, "mean_difference": 0.125, "mean_absolute_difference_as_percent_of_the_mean_size": 8.3, "mean_absolute_difference_in_changes_between_members_as_percent_of_their_mean_size": 41.7}, "PBEsol against r²SCAN": {"on_each_member's_sign": {"agree": 2, "disagree": 0}, "on_each_pair's_order": {"agree": 1, "disagree": 0}, "mean_difference": -0.1, "mean_absolute_difference_as_percent_of_the_mean_size": 6.6, "mean_absolute_difference_in_changes_between_members_as_percent_of_their_mean_size": 16.7}}}, {"quantity": "O 1s binding energy from the clean face's vacuum level, in eV", "methods_and_checks": ["Plane-wave PAW DFT in VASP 6.6.1, as the difference of total energies with and without a core hole, corrected on a surface for the hole's periodic images. Each functional takes the same structure, which r²SCAN+rVV10 in our DFT code relaxed, mostly from a learned potential's proposal. Each element's binding energies are tied to one measured line, so the functionals' agreement on their size shows little, and it's their changes between members that test them. The runs have a frozen core, and on our test molecules r²SCAN's 2p shifts of Al, Si, P and S were on average 6 to 7% larger than all-electron PySCF's, by up to 0.6 eV, and some metals' were off by as large a share or more. A small shift whose initial- and final-state parts nearly cancel can be off by a larger one. A member with unlike atoms of an element gives the sort that its note names. Unless the quantity names an element, that atom can be of another element from one member to the next, as the one that binds comes first. Outside metals each face has its own zero, its vacuum level, so a change of binding energy between faces includes that of their potentials, and spectra wouldn't show it as it stands. Members can differ in their site and coverage, and their own records have the known errors."], "members": [{"member": "Co(CO)3(NO)", "note": "1s of O in Co(CO)3(NO), bonded to C, and to Hf of the surface; the mean of 1 at 536.59 and 1 at 538.42 in r²SCAN; its sort is unchecked against measurements", "r²SCAN": 537.5, "HSE06": 537.57, "PBEsol": 537.48}, {"member": "CoCp(CO)2", "note": "1s of O in CoCp(CO)2, bonded to C, and to Hf of the surface; the mean of 1 at 536.48 and 1 at 538.11 in r²SCAN; its sort is unchecked against measurements", "r²SCAN": 537.29, "HSE06": 537.29, "PBEsol": 537.32}], "agreement": {"margin": 0.1, "all methods": {"on_each_member's_sign": {"agree": 2, "disagree": 0}, "on_each_pair's_order": {"agree": 1, "disagree": 0}}, "HSE06 against r²SCAN": {"on_each_member's_sign": {"agree": 2, "disagree": 0}, "on_each_pair's_order": {"agree": 1, "disagree": 0}, "mean_difference": 0.035, "mean_absolute_difference_as_percent_of_the_mean_size": 0.0, "mean_absolute_difference_in_changes_between_members_as_percent_of_their_mean_size": 33.3}, "PBEsol against r²SCAN": {"on_each_member's_sign": {"agree": 2, "disagree": 0}, "on_each_pair's_order": {"agree": 1, "disagree": 0}, "mean_difference": 0.005, "mean_absolute_difference_as_percent_of_the_mean_size": 0.0, "mean_absolute_difference_in_changes_between_members_as_percent_of_their_mean_size": 23.8}}}, {"quantity": "C 1s binding energy from the clean face's vacuum level, in eV", "methods_and_checks": ["Plane-wave PAW DFT in VASP 6.6.1, as the difference of total energies with and without a core hole, corrected on a surface for the hole's periodic images. Each functional takes the same structure, which r²SCAN+rVV10 in our DFT code relaxed, mostly from a learned potential's proposal. Each element's binding energies are tied to one measured line, so the functionals' agreement on their size shows little, and it's their changes between members that test them. The runs have a frozen core, and on our test molecules r²SCAN's 2p shifts of Al, Si, P and S were on average 6 to 7% larger than all-electron PySCF's, by up to 0.6 eV, and some metals' were off by as large a share or more. A small shift whose initial- and final-state parts nearly cancel can be off by a larger one. A member with unlike atoms of an element gives the sort that its note names. Unless the quantity names an element, that atom can be of another element from one member to the next, as the one that binds comes first. Outside metals each face has its own zero, its vacuum level, so a change of binding energy between faces includes that of their potentials, and spectra wouldn't show it as it stands. Members can differ in their site and coverage, and their own records have the known errors."], "members": [{"member": "Co(CO)3(NO)", "note": "1s of C in Co(CO)3(NO), bonded to O and Co, and to O of the surface; its own record has a doubt; its sort is unchecked against measurements. Its energy was slow to settle, probably as electrons drifted into a level that the hole pulls down, so every functional's value may include some or all of that transfer.", "r²SCAN": 292.41, "HSE06": 292.75, "PBEsol": 292.36}, {"member": "CoCp(CO)2", "note": "1s of C in CoCp(CO)2, bonded to O and Co, and to O of the surface; its own record has a doubt; its sort is unchecked against measurements. Its energy was slow to settle, probably as electrons drifted into a level that the hole pulls down, so every functional's value may include some or all of that transfer.", "HSE06": 292.62, "PBEsol": 292.36}]}, {"quantity": "shift from the substrate's own line, of a surface atom that the species has changed, in eV", "methods_and_checks": ["Plane-wave PAW DFT in VASP 6.6.1, as the difference of total energies with and without a core hole, corrected on a surface for the hole's periodic images. Each functional takes the same structure, which r²SCAN+rVV10 in our DFT code relaxed, mostly from a learned potential's proposal. Each element's binding energies are tied to one measured line, so the functionals' agreement on their size shows little, and it's their changes between members that test them. The runs have a frozen core, and on our test molecules r²SCAN's 2p shifts of Al, Si, P and S were on average 6 to 7% larger than all-electron PySCF's, by up to 0.6 eV, and some metals' were off by as large a share or more. A small shift whose initial- and final-state parts nearly cancel can be off by a larger one. A member with unlike atoms of an element gives the sort that its note names. Unless the quantity names an element, that atom can be of another element from one member to the next, as the one that binds comes first. Outside metals each face has its own zero, its vacuum level, so a change of binding energy between faces includes that of their potentials, and spectra wouldn't show it as it stands. Members can differ in their site and coverage, and their own records have the known errors."], "members": [{"member": "Co(CO)3(NO)", "note": "4f7/2 of surface Hf bonded to 6 O, and to O of the species; its sort is unchecked against measurements", "r²SCAN": 0.18, "HSE06": 0.22, "PBEsol": 0.15}, {"member": "CoCp(CO)2", "note": "4f7/2 of surface Hf bonded to 6 O, and to O of the species; its sort is unchecked against measurements", "r²SCAN": 0.14, "HSE06": 0.17, "PBEsol": 0.14}], "agreement": {"margin": 0.1, "all methods": {"on_each_member's_sign": {"agree": 2, "disagree": 0}, "on_each_pair's_order": {"agree": 0, "disagree": 0, "too_close_to_tell": 1}}, "HSE06 against r²SCAN": {"on_each_member's_sign": {"agree": 2, "disagree": 0}, "on_each_pair's_order": {"agree": 0, "disagree": 0, "too_close_to_tell": 1}, "mean_difference": 0.035, "mean_absolute_difference_as_percent_of_the_mean_size": 21.9, "mean_absolute_difference_in_changes_between_members_as_percent_of_their_mean_size": null}, "PBEsol against r²SCAN": {"on_each_member's_sign": {"agree": 2, "disagree": 0}, "on_each_pair's_order": {"agree": 0, "disagree": 0, "too_close_to_tell": 1}, "mean_difference": -0.015, "mean_absolute_difference_as_percent_of_the_mean_size": 9.4, "mean_absolute_difference_in_changes_between_members_as_percent_of_their_mean_size": null}}}]}